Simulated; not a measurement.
{"formula": "CaSc2In2", "space_group": "P4/mbm", "property": "orbital make-up of the electronic states", "method": {"name": "r²SCAN, with Löwdin's projections of the states", "program": "our DFT code", "known_error": "In our tests on 61 crystals, our DFT code and VASP agreed within 0.05 eV on a centre and 1 point on a share nine times in ten, but another choice of orbitals often changes a share by 10 to 60% of itself, and typically moves a centre by 0.1 eV, or by 0.3 for an early metal's d and 0.7 for a metal's p."}, "notes": ["Our DFT code projects the states on free atoms' orbitals, made orthogonal by Löwdin's method, and our own script averages over energy, so counts and shares are approximate.", "A shell's centre is the mean energy of the middle 80% of its filled states, over all its element's atoms, and its marks are the means around their 10% and 90% points. Its count includes its share of the bonds, so a formally empty shell has one too.", "Energies are from the Fermi level, and states are counted down to −17 eV. A shell may have gaps between its marks, so its centre is a mean and needn't be a level. Weight in a distant band can pull a mark far out, and the centre too.", "Densities of states are of both spins, and are converged to about 5%, except beside narrow peaks and in dips. Those at the Fermi level are averaged over about 0.1 eV, so beside a steep edge they take in its tail.", "The rest of the states lies in shells that aren't named, such as most elements' outer s, or in no orbital, as between the atoms. Most metals' empty p shells aren't projected on, so their neighbours' counts and shares take in part of that weight.", "The empty d shell of Ca is projected on for the shares, and not for the counts.", "The d shells of Ca and Sc are wide enough to take in part of the neighbours' states, so their weight in the filled states and at the Fermi level can be too high.", "These states are calculated without spin–orbit coupling, which would split In 5p.", "The remaining notes are on the crystal's structure and ground state.", "r²SCAN can give a metal moments that are too large, or that the real one lacks, and can choose the wrong order."], "caution": "The crystal's structure or ground state is in some doubt; see the notes after the results.", "structure": {"cell": {"a": 8.831, "c": 3.23}, "sites": [["Ca", "2a", 0, 0, 0], ["Sc", "4g", 0.1199, 0.6199, 0], ["In", "4h", 0.3232, 0.8232, 0.5]], "relaxed_in": "r²SCAN", "starting_structure": "a calculated one from the Alexandria database"}, "values": {"filled_shells": {"Sc 3d": {"electrons_per_atom": 1.9, "centre_eV": -1.38, "lower_mark_eV": -4.3, "upper_mark_eV": -0.2}, "In 5s": {"electrons_per_atom": 1.3, "centre_eV": -5.84, "lower_mark_eV": -7.4, "upper_mark_eV": -2.9}, "In 5p": {"electrons_per_atom": 2.8, "centre_eV": -2.1, "lower_mark_eV": -4.9, "upper_mark_eV": -0.7}}, "states_at_the_fermi_level_per_eV_per_atom": 0.54, "mean_states_per_eV_per_atom_in_ranges_from_the_fermi_level": {"−1.5 to 0 eV": 0.61, "−0.3 to 0 eV": 0.54, "0 to 0.3 eV": 0.73, "0 to 1.5 eV": 1.03}, "shares_at_the_fermi_level_percent": {"Sc 3d": 58, "In 5p": 20, "Ca 3d": 9, "In 5s": 3, "the rest": 10}, "states_at_the_fermi_level_per_eV_per_atom_of_its_element": {"Ca 3d": 0.25, "Sc 3d": 0.79, "In 5s": 0.035, "In 5p": 0.27}}, "ground_state": {"method": "r²SCAN", "program": "our DFT code", "energy_above_hull_meV_per_atom": 98, "magnetic_order": "antiferromagnetic", "kind_of_order_is_decided_in_this_method": false}, "notes_on_the_results": {"notes": ["Within 1.5 eV of the Fermi level the density of states, per eV and atom and averaged over about 0.1 eV, is highest (1.35) at +0.95 eV. Within 1.5 eV of the Fermi level it is lowest (0.44) at −0.55 eV.", "The remaining notes are on the crystal's structure and ground state.", "The magnetic order is undecided, since the lowest states are too close to rank with confidence."]}, "run_times": {"this_property": ["Our DFT code, r²SCAN single point with density of states, 2 runs (20 atoms, 99 k-points, 720-point k-mesh for the density of states, spin-polarised): 3.5 to 3.6 min each on 16 vCPUs (Intel Xeon).", "Of these, the runs added for the analysis of the shells (methods run: r²SCAN) used 56 vCPU-minutes.", "Of these, the runs added for the analysis of the Fermi level (methods run: r²SCAN) used 58 vCPU-minutes.", "A calculation may also rest on runs that weren't added for it."]}}